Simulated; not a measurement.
{"formula": "Pd2Pt5Cu", "space_group": "I4/mmm", "property": "Bader charges", "method": {"name": "r²SCAN, with Bader's analysis of the density", "program": "our DFT code", "known_error": "In our tests on over 100 crystals, our DFT code's and VASP's mean charges of an element differed by 0.01 e in the median, and by about 0.3 e at most, in perchlorates, where our DFT code's match a calculation with all the electrons."}, "notes": ["A Bader charge is not an oxidation state: in a salt it's usually smaller, and in an alloy it also counts how the atoms share the space.", "Our own script averages the atoms' charges, and gives any maximum of the density on a bond between two like atoms of a non-metal or metalloid to those atoms.", "Electrons between the atoms, as in an electride, count as an atom's unless the density has a maximum there.", "The values leave out spin–orbit coupling."], "structure": {"cell": {"a": 3.876, "c": 15.698}, "sites": [["Pd", "4e", 0, 0, 0.2471], ["Pt", "2a", 0, 0, 0], ["Pt", "8g", 0, 0.5, 0.1215], ["Cu", "2b", 0, 0, 0.5]], "relaxed_in": "r²SCAN", "starting_structure": "a calculated one from the Alexandria database"}, "values": {"mean_charges_e": {"Pd": 0.11, "Pt": -0.14, "Cu": 0.5}, "mean_basin_volumes_Å3": {"Pd": 14.0, "Pt": 16.0, "Cu": 9.8}}, "ground_state": {"method": "r²SCAN", "program": "our DFT code", "energy_above_hull_meV_per_atom": 0, "magnetic_order": "none"}, "run_times": {"this_property": ["Our DFT code, r²SCAN single point with Bader charges (8 atoms, 800 k-points): 27 s on 4 vCPUs (AMD EPYC)."]}}